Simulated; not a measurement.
{"material": "Ag(111) on MgF₂(101) (rutile structure)", "family": "metal films on oxides and halides", "design": {"metal": "Ag(111)", "substrate": "MgF2(101)"}, "interface": "Ag(111) on MgF₂(101) (rutile structure)", "metal_structure": "fcc", "model": "A clean film on a clean face, at 0 K. It is strained to a common cell with at least six of its atoms to a layer, and never to a smaller one or a multiple of that, even where the two lattices match, so it usually meets the face at many different sites. The work of adhesion is the work to part them, or twice the metal's surface energy if that is less. The contact angle follows from it by the Young–Dupré equation.", "method": "r²SCAN+rVV10 with PAW at 450 eV, in the DFT code. The learned potential PET-MAD searched for the face's reconstruction and the film's placing, and DFT relaxed the lowest that it found, with the ceramic's lower half held and the film's outer layers rigid. There is no dipole correction. Each material's crystal and surface energy, and an insulator's band edges, were calculated once beforehand, and aren't among this design's timed runs.", "check_against_measurements": {"summary": "The work of adhesion was compared with published wetting, mostly read at second hand (Harding 1970, Ogino 1973, Li 1992, Gladkikh 2015, and others). Nearly all is of liquid drops, whose works were divided by 0.78, the median ratio of the liquids' measured tensions to the calculated surface energies. On 46 pairs, changes were 0.73 J/m² off, against 0.84 for predicting none, but changes of substrate alone were no better than predicting none, and Fe, Co and Ni on silica came out about 1 J/m² too low. So the least change is supported only for a change of metal. A single contact angle, fitted to all pairs, does better, at 0.60. Pairs that reacted in the laboratory were left out, though some are allowed here, such as Ti on MgO. The angle was not scored, and the height and the barrier are unchecked. Three pairs that were found later, on Y₂O₃ and BaTiO₃, were missed by 0.4 to 0.6 J/m², and leave those figures nearly as they are. Only 16 of the listed crystals were compared, so the rest are unchecked, as are films of Sb, Bi and compounds.", "properties": {"work of adhesion": {"bar": "missed, with an error in a change of 0.73 J/m² where at most 0.45 was allowed, and 73% of signs right where 80% were needed", "least_change_taken_as_resolved": "0.8 J/m²"}}, "failed": {"a work of adhesion's change between two substrates": "an error in a change of 0.68 J/m², against a bar of 0.45 and 0.60 for predicting no change"}}, "known_limit": "The work to part is the strained film's, while the metal's surface energy is the unstrained one. The contact angle, the cap on the work of adhesion and any interface energy therefore mix the two, and may be biased where the strain changes the film's area by over 5%, as it does in this cell. The size of that bias wasn't calculated.", "work_of_adhesion_J_per_m2": 0.44, "work_to_part_J_per_m2": 0.44, "work_to_part_before_sides_relax_J_per_m2": 0.46, "work_to_part_by_PET_MAD_J_per_m2": 0.24, "given_back_as_sides_relax_J_per_m2": {"film": 0.0, "ceramic": 0.02}, "contact_angle_degrees": 130, "metal_surface_energy_J_per_m2": 1.24, "ceramic_surface_energy_mean_of_both_faces_J_per_m2": 1.01, "first_layer_above_highest_ceramic_atom_angstrom": 2.48, "first_layer_to_nearest_ceramic_atom": {"Ag–F": {"least_angstrom": 2.6, "mean_angstrom": 2.94, "film_atoms": 13, "film_atoms_near_the_least": 8, "near_means_within_angstrom": 0.35}, "Ag–Mg": {"least_angstrom": 3.29, "mean_angstrom": 3.55, "film_atoms": 13, "film_atoms_near_the_least": 9, "near_means_within_angstrom": 0.35}}, "in_the_top_angstrom_of_a_cell_of_the_bare_face": "2 F and 2 Mg", "area_angstrom2": 101.6, "film_principal_strains": [0.0618, 0.0234], "angle_as_laid_between_film_shortest_in_plane_bond_and_face_shortest_repeat_degrees": 16.7, "k_mesh": [3, 3, 1], "electron_barrier_with_HSE06_edges_eV": 3.08, "ceramic_HSE06_gap_on_its_mesh_eV": 9.54, "barrier_range_over_the_middle_atoms_eV": 0.15, "barrier_definition": "The bulk's HSE06 conduction edge, lined up on the electrostatic potential at the slab's middle atoms, less the slab's r²SCAN+rVV10 Fermi level. The range is the span of those atoms' line-ups. That span is between single sites of a thin, relaxed slab, and isn't the mean's error. In 173 test designs the innermost atoms alone moved the mean by at most about 0.25 eV.", "bulk_HSE06_and_r2SCAN_edges_seconds_on_16_CPUs": 7, "structure_relaxed_by_PET_MAD": {"cell_angstrom": [[-5.516, 9.209, 0.0], [-5.516, -9.209, 0.0], [0.0, 0.0, 29.539]], "elements": ["F", "F", "F", "F", "F", "F", "F", "F", "Mg", "Mg", "Mg", "Mg", "Mg", "Mg", "Mg", "Mg", "F", "F", "F", "F", "F", "F", "F", "F", "F", "F", "F", "F", "F", "F", "F", "F", "Mg", "Mg", "Mg", "Mg", "Mg", "Mg", "Mg", "Mg", "F", "F", "F", "F", "F", "F", "F", "F", "F", "F", "F", "F", "F", "F", "F", "F", "Mg", "Mg", "Mg", "Mg", "Mg", "Mg", "Mg", "Mg", "F", "F", "F", "F", "F", "F", "F", "F", "F", "F", "F", "F", "F", "F", "F", "F", "Mg", "Mg", "Mg", "Mg", "Mg", "Mg", "Mg", "Mg", "F", "F", "F", "F", "F", "F", "F", "F", "Ag", "Ag", "Ag", "Ag", "Ag", "Ag", "Ag", "Ag", "Ag", "Ag", "Ag", "Ag", "Ag", "Ag", "Ag", "Ag", "Ag", "Ag", "Ag", "Ag", "Ag", "Ag", "Ag", "Ag", "Ag", "Ag", "Ag", "Ag", "Ag", "Ag", "Ag", "Ag", "Ag", "Ag", "Ag", "Ag", "Ag", "Ag", "Ag", "Ag", "Ag", "Ag", "Ag", "Ag", "Ag", "Ag", "Ag", "Ag", "Ag", "Ag", "Ag", "Ag"], "positions_angstrom": [[-10.035, -1.383, 5.502], [-4.519, 3.222, 5.502], [-4.519, -5.987, 5.502], [-4.519, -1.383, 5.502], [-7.276, -0.919, 5.5], [-7.276, -5.523, 5.5], [-7.276, 3.686, 5.5], [-1.76, -0.919, 5.5], [-6.055, -2.17, 6.284], [-6.055, -6.774, 6.284], [-6.055, 2.434, 6.284], [-6.055, 7.038, 6.284], [-3.295, 4.47, 6.286], [-3.295, -0.135, 6.286], [-8.812, -0.135, 6.286], [-3.295, -4.739, 6.286], [-7.694, -3.202, 6.948], [-2.177, 1.402, 6.948], [-7.694, 1.402, 6.948], [-2.177, -3.202, 6.948], [-4.936, 5.504, 6.948], [-4.936, 0.9, 6.948], [-10.452, 0.9, 6.948], [-4.936, -3.704, 6.948], [-6.182, -1.396, 8.078], [-6.182, -6.0, 8.078], [-6.182, 3.208, 8.078], [-6.182, 7.813, 8.078], [-8.939, -0.907, 8.079], [-3.423, 3.697, 8.079], [-3.423, -5.511, 8.079], [-3.423, -0.907, 8.079], [-7.782, -2.331, 8.786], [-2.265, 2.274, 8.786], [-7.782, 2.274, 8.786], [-2.265, -2.331, 8.786], [-5.024, 4.632, 8.784], [-5.024, 0.027, 8.784], [-10.54, 0.027, 8.784], [-5.024, -4.577, 8.784], [-3.857, 5.998, 9.56], [-3.857, 1.394, 9.56], [-9.373, 1.394, 9.56], [-3.857, -3.21, 9.56], [-6.615, -3.696, 9.56], [-1.098, 0.908, 9.56], [-6.615, 0.908, 9.56], [-6.615, 5.513, 9.56], [-7.83, -1.422, 10.591], [-2.314, 3.184, 10.592], [-7.83, 3.181, 10.596], [-2.312, -1.422, 10.594], [-5.072, 8.328, 10.594], [-5.075, 3.723, 10.59], [-5.068, -5.486, 10.592], [-5.073, -0.882, 10.593], [-9.447, -2.287, 11.32], [-3.934, 2.322, 11.321], [-9.447, 2.316, 11.327], [-3.929, -2.284, 11.325], [-6.685, -4.62, 11.32], [-1.172, -0.016, 11.326], [-6.691, -0.018, 11.326], [-6.691, 4.589, 11.321], [-5.532, -3.202, 12.061], [-5.54, -7.8, 12.061], [-5.54, 1.403, 12.062], [-5.534, 6.004, 12.058], [-8.292, -3.705, 12.054], [-2.781, 0.901, 12.053], [-8.302, 0.889, 12.065], [-2.775, -3.701, 12.07], [-9.526, -1.429, 13.184], [-4.016, 3.19, 13.18], [-4.007, -6.022, 13.196], [-4.018, -1.4, 13.183], [-6.775, -0.894, 13.189], [-6.765, -5.486, 13.178], [-6.769, 3.719, 13.182], [-1.26, -0.882, 13.195], [-5.653, -2.399, 13.835], [-5.663, -6.998, 13.837], [-5.674, 2.209, 13.834], [-5.656, 6.803, 13.83], [-2.897, 4.701, 13.825], [-2.915, 0.118, 13.83], [-8.431, 0.085, 13.843], [-2.888, -4.508, 13.845], [-7.19, -3.231, 14.626], [-1.716, 1.426, 14.61], [-7.232, 1.39, 14.612], [-7.185, 5.985, 14.639], [-4.436, 5.511, 14.625], [-4.468, 0.923, 14.623], [-10.003, 0.881, 14.612], [-4.426, -3.675, 14.62], [-13.65, -0.601, 17.154], [-11.552, -2.678, 17.125], [-9.452, -4.839, 17.097], [-12.798, 2.276, 17.076], [-14.544, -3.39, 17.099], [-12.396, -5.532, 17.111], [-15.75, 1.558, 17.114], [-15.334, -6.21, 17.097], [-13.201, -8.363, 17.11], [-16.635, -1.264, 17.129], [-10.67, 0.114, 17.062], [-14.082, -11.162, 17.07], [-17.51, -4.129, 17.069], [-14.1, 1.124, 19.397], [-11.959, -0.993, 19.394], [-9.863, -3.133, 19.381], [-13.268, 3.949, 19.364], [-14.968, -1.722, 19.406], [-12.859, -3.836, 19.388], [-10.72, -5.967, 19.389], [-15.831, -4.547, 19.382], [-13.695, -6.677, 19.397], [-11.558, -8.79, 19.404], [-16.659, -7.387, 19.368], [-14.529, -9.499, 19.374], [-17.943, -2.433, 19.382], [-14.566, 2.809, 21.686], [-12.444, 0.684, 21.686], [-10.322, -1.441, 21.686], [-8.201, -3.566, 21.686], [-15.414, -0.024, 21.686], [-13.293, -2.15, 21.686], [-11.171, -4.275, 21.686], [-16.263, -2.858, 21.686], [-14.141, -4.983, 21.686], [-12.02, -7.108, 21.686], [-17.112, -5.691, 21.686], [-14.99, -7.816, 21.686], [-12.868, -9.941, 21.686], [-13.717, -0.497, 24.039], [-11.595, -2.622, 24.039], [-9.474, -4.747, 24.039], [-12.868, 2.337, 24.039], [-14.566, -3.33, 24.039], [-12.444, -5.455, 24.039], [-15.838, 1.628, 24.039], [-15.414, -6.164, 24.039], [-13.292, -8.288, 24.039], [-16.687, -1.205, 24.039], [-10.746, 0.212, 24.039], [-14.141, -11.122, 24.039], [-17.536, -4.038, 24.039]]}, "structure_relaxed_by_DFT": {"cell_angstrom": [[-5.516, 9.209, 0.0], [-5.516, -9.209, 0.0], [0.0, 0.0, 29.539]], "elements": ["F", "F", "F", "F", "F", "F", "F", "F", "Mg", "Mg", "Mg", "Mg", "Mg", "Mg", "Mg", "Mg", "F", "F", "F", "F", "F", "F", "F", "F", "F", "F", "F", "F", "F", "F", "F", "F", "Mg", "Mg", "Mg", "Mg", "Mg", "Mg", "Mg", "Mg", "F", "F", "F", "F", "F", "F", "F", "F", "F", "F", "F", "F", "F", "F", "F", "F", "Mg", "Mg", "Mg", "Mg", "Mg", "Mg", "Mg", "Mg", "F", "F", "F", "F", "F", "F", "F", "F", "F", "F", "F", "F", "F", "F", "F", "F", "Mg", "Mg", "Mg", "Mg", "Mg", "Mg", "Mg", "Mg", "F", "F", "F", "F", "F", "F", "F", "F", "Ag", "Ag", "Ag", "Ag", "Ag", "Ag", "Ag", "Ag", "Ag", "Ag", "Ag", "Ag", "Ag", "Ag", "Ag", "Ag", "Ag", "Ag", "Ag", "Ag", "Ag", "Ag", "Ag", "Ag", "Ag", "Ag", "Ag", "Ag", "Ag", "Ag", "Ag", "Ag", "Ag", "Ag", "Ag", "Ag", "Ag", "Ag", "Ag", "Ag", "Ag", "Ag", "Ag", "Ag", "Ag", "Ag", "Ag", "Ag", "Ag", "Ag", "Ag", "Ag"], "positions_angstrom": [[-10.035, -1.383, 5.502], [-4.519, 3.222, 5.502], [-4.519, -5.987, 5.502], [-4.519, -1.383, 5.502], [-7.276, -0.919, 5.5], [-7.276, -5.523, 5.5], [-7.276, 3.686, 5.5], [-1.76, -0.919, 5.5], [-6.055, -2.17, 6.284], [-6.055, -6.774, 6.284], [-6.055, 2.434, 6.284], [-6.055, 7.038, 6.284], [-3.295, 4.47, 6.286], [-3.295, -0.135, 6.286], [-8.812, -0.135, 6.286], [-3.295, -4.739, 6.286], [-7.694, -3.202, 6.948], [-2.177, 1.402, 6.948], [-7.694, 1.402, 6.948], [-2.177, -3.202, 6.948], [-4.936, 5.504, 6.948], [-4.936, 0.9, 6.948], [-10.452, 0.9, 6.948], [-4.936, -3.704, 6.948], [-6.182, -1.396, 8.078], [-6.182, -6.0, 8.078], [-6.182, 3.208, 8.078], [-6.182, 7.813, 8.078], [-8.939, -0.907, 8.079], [-3.423, 3.697, 8.079], [-3.423, -5.511, 8.079], [-3.423, -0.907, 8.079], [-7.782, -2.331, 8.786], [-2.265, 2.274, 8.786], [-7.782, 2.274, 8.786], [-2.265, -2.331, 8.786], [-5.024, 4.632, 8.784], [-5.024, 0.027, 8.784], [-10.54, 0.027, 8.784], [-5.024, -4.577, 8.784], [-3.857, 5.998, 9.56], [-3.857, 1.394, 9.56], [-9.373, 1.394, 9.56], [-3.857, -3.21, 9.56], [-6.615, -3.696, 9.56], [-1.098, 0.908, 9.56], [-6.615, 0.908, 9.56], [-6.615, 5.513, 9.56], [-7.835, -1.418, 10.573], [-2.318, 3.189, 10.576], [-7.836, 3.19, 10.573], [-2.317, -1.417, 10.577], [-5.078, 8.324, 10.576], [-5.077, 3.718, 10.574], [-5.076, -5.487, 10.575], [-5.076, -0.887, 10.573], [-9.445, -2.286, 11.335], [-3.928, 2.321, 11.341], [-9.446, 2.323, 11.336], [-3.926, -2.283, 11.343], [-6.684, -4.618, 11.339], [-1.171, -0.017, 11.343], [-6.684, -0.022, 11.338], [-6.687, 4.587, 11.336], [-5.54, -3.187, 12.058], [-5.543, -7.791, 12.053], [-5.544, 1.413, 12.053], [-5.542, 6.017, 12.052], [-8.296, -3.712, 12.056], [-2.784, 0.889, 12.058], [-8.305, 0.886, 12.039], [-2.783, -3.716, 12.056], [-9.533, -1.413, 13.153], [-4.016, 3.198, 13.164], [-4.008, -6.02, 13.168], [-4.015, -1.398, 13.165], [-6.781, -0.897, 13.16], [-6.765, -5.491, 13.161], [-6.772, 3.708, 13.157], [-1.254, -0.885, 13.174], [-5.65, -2.383, 13.855], [-5.656, -6.988, 13.847], [-5.668, 2.218, 13.844], [-5.651, 6.819, 13.846], [-2.89, 4.691, 13.848], [-2.901, 0.095, 13.859], [-8.435, 0.086, 13.824], [-2.887, -4.523, 13.85], [-7.194, -3.22, 14.602], [-1.709, 1.426, 14.582], [-7.234, 1.39, 14.565], [-7.193, 5.985, 14.589], [-4.436, 5.52, 14.59], [-4.465, 0.92, 14.587], [-9.995, 0.887, 14.579], [-4.433, -3.686, 14.584], [-13.655, -0.596, 17.121], [-11.557, -2.676, 17.101], [-9.455, -4.833, 17.078], [-12.818, 2.288, 17.055], [-14.532, -3.39, 17.072], [-12.405, -5.528, 17.092], [-15.765, 1.572, 17.088], [-15.352, -6.221, 17.084], [-13.206, -8.371, 17.077], [-16.597, -1.273, 17.129], [-10.694, 0.11, 17.042], [-14.082, -11.168, 17.06], [-17.505, -4.129, 17.054], [-14.108, 1.124, 19.338], [-11.972, -0.992, 19.345], [-9.868, -3.129, 19.329], [-13.273, 3.958, 19.321], [-14.961, -1.725, 19.36], [-12.857, -3.836, 19.336], [-10.728, -5.964, 19.338], [-15.828, -4.536, 19.331], [-13.701, -6.68, 19.339], [-11.566, -8.783, 19.348], [-16.668, -7.388, 19.316], [-14.535, -9.491, 19.321], [-17.946, -2.434, 19.331], [-14.563, 2.805, 21.595], [-12.442, 0.68, 21.595], [-10.32, -1.445, 21.595], [-8.198, -3.57, 21.595], [-15.412, -0.028, 21.595], [-13.29, -2.153, 21.595], [-11.168, -4.278, 21.595], [-16.26, -2.862, 21.595], [-14.139, -4.987, 21.595], [-12.017, -7.112, 21.595], [-17.109, -5.695, 21.595], [-14.988, -7.82, 21.595], [-12.866, -9.945, 21.595], [-13.714, -0.5, 23.948], [-11.593, -2.626, 23.948], [-9.471, -4.751, 23.948], [-12.866, 2.333, 23.948], [-14.563, -3.334, 23.948], [-12.442, -5.459, 23.948], [-15.836, 1.625, 23.948], [-15.412, -6.167, 23.948], [-13.29, -8.292, 23.948], [-16.685, -1.209, 23.948], [-10.744, 0.208, 23.948], [-14.139, -11.126, 23.948], [-17.534, -4.042, 23.948]]}, "run_times": ["search of a film's placings with PET-MAD (148 atoms): 61 s on 16 vCPUs (AMD EPYC).", "r²SCAN+rVV10 relaxation of a slab, 5 runs (52 to 148 atoms): 46 to 347 s each on 16 vCPUs (AMD EPYC).", "r²SCAN+rVV10 levels of a slab (148 atoms): 106 s on 16 vCPUs (AMD EPYC)."]}